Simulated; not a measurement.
{"formula": "Nd2NiO4", "space_group": "Cmce", "property": "effective masses", "method": {"name": "r²SCAN+U without spin–orbit coupling or phonons, as the bare bands' conductivity masses, averaged over each edge's carriers at 300 K", "program": "Our DFT code and BoltzTraP2 26.3.1", "known_error": "We have no test on magnets, whose masses depend strongly on the functional and the U."}, "notes": ["A carrier's mass is the harmonic mean over directions.", "The distance to the next band is the least at one k-point, among the states within 0.1 eV of the edge.", "Real 4f levels, which are left out, can lie within the gap, and then take the place of a band edge.", "The moments are held in their order, which a real crystal may have lost at 300 K. Another order, even of nearly the same energy, can halve or double a heavy mass.", "Values are capped at 50 mₑ. A heavier mass is only rough, and the interpolation's noise can make it far too light.", "These masses can depend strongly on the U, and with the same U two codes differed by a quarter in one of our tests. Real carriers in such a crystal may hop as small polarons, which are left out.", "Coordinates of k are in the reciprocal axes of the conventional cell.", "The remaining notes are on the crystal's structure and ground state.", "Nd is calculated as trivalent, with its 4f electrons held in the core, so their moment and levels are left out. Its PAW file is pslibrary's, regenerated with an added f projector that was set by agreement with VASP.", "In our tests on oxides of divalent Mn or Ni, the gap in r²SCAN with a U was mostly too narrow, by up to 1.8 eV.", "r²SCAN+U can choose the wrong magnetic order, or give one to a crystal that really has none."], "structure": {"cell": {"a": 5.366, "b": 12.156, "c": 5.627}, "sites": [["Nd", "8f", 0, 0.1364, 0.4831], ["Ni", "4a", 0, 0, 0], ["O", "8e", 0.25, 0.4821, 0.25], ["O", "8f", 0, 0.1786, 0.0654]], "relaxed_in": "r²SCAN+U (U = 2.4 eV on Ni)", "starting_structure": "a measured one from the Crystallography Open Database"}, "values": {"electron_mass_mₑ": 0.94, "electron_masses_by_direction_mₑ": {"along c": 0.62, "along a": 0.94, "along b": 1.9}, "electron_density_of_states_mass_mₑ": 1.5, "effective_density_of_conduction_states_at_300_K_per_cm3": 4.7e+19, "conduction_bottom_at": "near k = (0, 0.67, 0)", "distance_to_the_next_conduction_band_of_its_spin_eV": 0.1, "hole_mass_mₑ": 1.1, "hole_masses_by_direction_mₑ": {"along a": 0.58, "along c": 0.92, "along b": "over 50"}, "hole_density_of_states_mass_mₑ": 2.6, "effective_density_of_valence_states_at_300_K_per_cm3": 1e+20, "valence_top_at": "zone-boundary point k = (0, 0, 0.5)", "distance_to_the_next_valence_band_of_its_spin_eV": 0.83}, "ground_state": {"method": "r²SCAN+U", "program": "our DFT code", "energy_above_hull_meV_per_atom": 28, "magnetic_order_without_4f_moments": "antiferromagnetic"}, "notes_on_the_results": {"notes": ["Holes, whose edge lies at the zone-boundary point k = (0, 0, 0.5): 0.58 mₑ along a, 0.92 along c and 460 along b, with a harmonic mean of 1.07. Their density-of-states mass, with all bands and valleys, is 2.59 mₑ. At the edge's own wavevector, the next band of its spin lies 1.15 eV lower. Among the states within 0.1 eV of the edge, that vertical distance falls to about 0.83 eV."]}, "run_times": {"this_property": ["Our DFT code, r²SCAN+U single point with band energies, 6 runs (14 atoms, 200 k-points, spin-polarised): from 15 s (bands at 86 k-points) to 31 s (bands at 320 k-points) on 16 vCPUs (AMD EPYC), summing to 2.4 min.", "BoltzTraP2, band interpolation and Boltzmann transport (14 atoms, 6 bands, 581 irreducible k-points): 9 s on 4 vCPUs (AMD EPYC).", "Together these used 39 vCPU-minutes."]}}